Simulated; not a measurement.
{"formula": "Sc5PtAu2", "space_group": "Pbam", "property": "electric field gradients and quadrupole couplings", "method": {"name": "r²SCAN", "program": "dft", "known_error": "These runs use's own PAW data, which differ from the ground state's."}, "notes": ["The gradients are for atoms at rest. Vzz is the tensor's principal value of largest size. A coupling is the size of eQVzz/h, for the isotope's tabulated quadrupole moment Q (Stone, IAEA, INDC(NDS)-0833, 2021). A site's number counts its element's sites in the structure's order.", "Spin–orbit coupling is left out, which can move the gradients at and beside Pt and Au. In our tests it moved some heavy elements' by next to nothing, and Bi's in Bi₂Se₃ by over half.", "We haven't compared a gradient at Pt with measurement, so the known error doesn't cover it."], "caution": "Some of these results are doubtful; see the notes after them.", "structure": {"cell": {"a": 6.385, "b": 11.051, "c": 4.645}, "sites": [["Sc", "2a", 0, 0, 0], ["Sc", "4g", 0.1533, 0.2839, 0], ["Sc", "4h", 0.1711, 0.597, 0.5], ["Pt", "2c", 0, 0.5, 0], ["Au", "4h", 0.0823, 0.8477, 0.5]], "relaxed_in": "r²SCAN", "starting_structure": "a calculated one from the Alexandria database"}, "values": {"sites": {"Sc1": {"Vzz_1e21_V_per_m2": 3.29, "asymmetry": 0.36, "isotope": "45Sc", "quadrupole_coupling_size_MHz": 17.5, "highest_NQR_line_MHz": 3.7}, "Sc2": {"Vzz_1e21_V_per_m2": -1.79, "asymmetry": 0.78, "isotope": "45Sc", "quadrupole_coupling_size_MHz": 9.54, "highest_NQR_line_MHz": 1.91}, "Sc3": {"Vzz_1e21_V_per_m2": 1.08, "asymmetry": 0.66, "isotope": "45Sc", "quadrupole_coupling_size_MHz": 5.72, "highest_NQR_line_MHz": 1.17}, "Pt": {"Vzz_1e21_V_per_m2": 37.1, "asymmetry": 0.42}, "Au": {"Vzz_1e21_V_per_m2": -31.9, "asymmetry": 0.74, "Vzz_axis": "along c", "isotope": "197Au", "quadrupole_coupling_size_MHz": 422, "highest_NQR_line_MHz": 229}}}, "ground_state": {"method": "r²SCAN", "program": "dft", "energy_above_hull_meV_per_atom": 32, "magnetic_order": "none"}, "notes_on_the_results": {"notes": ["By Löwdin's projections in the DFT code, Au's d orbitals hold 9.56 electrons, and dxy + dx²−y² − (dxz + dyz)/2 − dz² is +0.02, with z along the axis of Vzz. These counts move charge from anions to cations, so they compare only between sites with like neighbours, and to about 0.03 electron. A positive imbalance makes Vzz more positive, but uneven p orbitals, which aren't counted, often outweigh it.", "The gradient at Pt is what is left of large parts that cancel.", "The gradient at Au is less sure than the known error says. Those of linear gold(I) were 11 to 38% too small, and those of square-planar gold(III) up to 1.9 mm/s off, most of all where the measured one is near zero.", "At Sc1, Sc2, Sc3 and Pt, a coarser mesh of k-points may change the gradient by up to a quarter, or by 0.04 × 10²¹ V/m² where it is small."]}, "run_times": {"this_property": ["r²SCAN single point with electric field gradients (16 atoms, 560 k-points): 79 s on 4 vCPUs (Intel Xeon).", "r²SCAN single point with electric field gradients on a coarser k-mesh as a check (16 atoms, 288 k-points): 2.2 min on 4 vCPUs (Intel Xeon).", "r²SCAN single point (16 atoms, 288 k-points): 21 s on 16 vCPUs (AMD EPYC).", "Together these used 20 vCPU-minutes."]}}